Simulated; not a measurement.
{"film": "amorphous Ge₂As₃Se₅", "guest": "Ir", "method": "Plane-wave PAW DFT in our DFT code, at Γ, in fixed periodic cells with one added atom of the guest. Many starts were proposed by a learned potential, and r²SCAN found every structure here, with a cutoff of 330 eV, coarse grids and a held total spin. Energies are single points at those structures, with a free spin and the program's search for lower electronic states, in r²SCAN, r²SCAN+rVV10 and PBEsol at 570 eV, and in HSE06 and DD-PBE0 at 510 eV. (The cutoffs are smooth, and the program's warnings quote their upper ends, 10% higher.) Another method may prefer another site, spin or path than r²SCAN's. DD-PBE0 is PBE0 with 1/ε∞ of exact exchange, here 0.14. A full shell with a wide gap was tested for a magnetic state only in r²SCAN. There is no spin–orbit coupling, and no thermal or zero-point term. A cell's highest filled and lowest empty Kohn–Sham levels are given where they lie at the guest, shifted for its images, which can put them outside the gap.", "cells": "The film is modelled by 6 periodic cells, with no surface, which were chosen from 10 for a low energy and a wide gap. First a learned NEP potential quenched them from the melt at a median rate of about 0.5 K/ps under 0.3 GPa, and the learned PET-MAD-S 1.6 annealed those. r²SCAN, in an earlier build of our DFT code, then aged each by keeping whichever of over 100 local disturbances lowered it, and r²SCAN+rVV10 relaxed it to zero stress. This record uses 2 of them.", "check_against_measurements": "We found no measured energy of solution or charge level to check these against. In As₂Se₃, cells with Cu, Ag or Au are stablest at −1 at mid-gap, while tracers of all three drift as about +1 in the real glass. In HSE06, +1 lies under 0.1 eV higher (4% of the gap or less). The guest's Bader charge is nearly the same at both, so the glass holds the two further electrons. Ten ions' bonds in silica, two silicate glasses and As₂Se₃ were a mean of 3.7% from those in X-ray absorption, and mostly too long, which missed our mark of 3%. The measured ions have compensating charges nearby, which these lack, and six are in a glass of another composition.", "known_errors": "Cells scatter by a median 0.14 eV, and in 10 trials another seed's first search moved the stablest energy by a mean of 0.15 eV (each about 6% of a typical one), and at worst by 0.65 eV. In cells four times as large, 9 energies at charge +1 moved by a mean of 0.02 eV (about 1%), 16 at +2 by 0.10 eV (2%), and 10 at higher charges by 0.25 eV (5%), and at worst by 0.53 eV. About a tenth of charged sites have a potential that is centred away from the guest, and can be further off. VASP's r²SCAN, at the same structures, differed from 21 energies of solution by a mean of 0.04 eV (1.5%). A search twice as hard found a site over 0.1 eV lower for 16 of 81 charges, and ended that much higher for 3. Real films have rarer and deeper sites, and other defects, than a few small cells do, and their density may differ.", "film_alone": {"atoms_in_a_cell": {"As": 30, "Ge": 20, "Se": 50}, "density_g_per_cm3": 4.48, "r²SCAN_permittivity_at_Γ_as_a_median_of_three_cells": {"static": 9.21, "optical": 6.99}, "gap_at_Γ_eV": {"r²SCAN": 1.32, "r²SCAN+rVV10": 1.31, "PBEsol": 1.06, "HSE06": 1.78, "DD-PBE0": 1.85}, "flaws_summed_over_these_cells": {"As with 4 bonds": 1, "Ge with 3 bonds": 2, "Ge with 2 bonds": 2, "Se with 3 bonds": 3, "Se with 1 bonds": 2}}, "definitions": "An energy of solution is that of moving one atom from its own crystal (fcc Ir, relaxed in each semilocal method on a dense mesh), or from the vacuum, to the lowest site found in a cell. Any electrons go to or from the middle of that method's gap. A real contact sets another Fermi level, and each eV higher adds the charge × 1 eV, so a negative energy needn't mean that the metal dissolves. A charge is the whole cell's, and needn't be the guest's oxidation state. Its images are corrected by Kumagai and Oba's scheme. Charges from −1 to +3 were tried. A learned potential relaxed over 100 starts in a cell, in its voids and its bonds, and at each charge r²SCAN relaxed the lowest few and some others. The guest replaces no atom, so a slow reaction with the film could end lower. A charge has values only if r²SCAN leaves no loose electron, hole or spin in the film in at least half of the cells, though the film's own bonds may take up or give a pair of electrons. A level under 0 or over the gap lies in a band. Two of the film's atoms count as bonded up to 0.33 Å over their covalent radii's sum, unless both are Si, Ge, B or P and they share two or more N, O or C neighbours. A bond is listed as broken or made only if their distance also changes by over 0.5 Å, and a metal's contacts with metals, Si or Ge aren't listed.", "stablest_charge_at_mid-gap": {"r²SCAN": "0", "r²SCAN+rVV10": "0", "PBEsol": "+1", "HSE06": "+1", "DD-PBE0": "0"}, "its_mean_energy_of_solution_eV": {"from_its_crystal": {"r²SCAN": 0.0, "r²SCAN+rVV10": 0.05, "PBEsol": -0.02}, "from_the_free_atom": {"r²SCAN": -7.1, "r²SCAN+rVV10": -7.53, "PBEsol": -8.4, "HSE06": -6.55, "DD-PBE0": -6.81}}, "references'_moments_μB": {"the_free_atom": 3.0}, "mean_charge_levels_over_the_valence_edge_eV": {"r²SCAN": {"+2/+1": -0.25, "+1/0": 0.57, "0/−1": 0.78}, "r²SCAN+rVV10": {"+2/+1": -0.25, "+1/0": 0.57, "0/−1": 0.75}, "PBEsol": {"+3/+1": -0.2, "+1/−1": 0.55}, "HSE06": {"+3/+1": -0.01, "+1/0": 0.91, "0/−1": 1.02}, "DD-PBE0": {"+3/+1": 0.05, "+1/0": 0.9, "0/−1": 1.0}}, "methods_agree_on": {"the_stablest_charge": false, "the_sign_from_its_crystal": false, "the_sign_from_the_free_atom": true}, "by_charge": {"−1": {"mean_from_its_crystal_eV": {"r²SCAN": 0.12, "r²SCAN+rVV10": 0.14, "PBEsol": 0.03}, "mean_from_the_free_atom_eV": {"r²SCAN": -6.99, "r²SCAN+rVV10": -7.44, "PBEsol": -8.35, "HSE06": -6.4, "DD-PBE0": -6.73}, "r²SCAN_lowest_sites": {"cell 1": {"from_its_crystal_eV": 0.17, "the_same_in_VASP_6.6.1_eV": 0.15, "charge_correction_in_that_eV": 0.14, "film's_bonds_changed": {"broken": {"As–Ge": 2, "As–Se": 1, "Ge–Se": 1}, "made": {"As–Ge": 1}}, "neighbours_Å": "As 2.33, Ge 2.44, Ge 2.46, Se 2.49, Se 2.54, Se 2.64", "guest's_Bader_charge_e": -0.25, "cell's_moment_μB": 0, "lowest_empty_level": {"over_the_film's_valence_edge_eV": 1.08, "share_on_the_guest": 0.16}, "atoms_within_3.6_Å_of_the_guest_xyz": "As 0.13 0.34 2.31; Ge 2.27 -0.48 -0.77; Ge -2.43 0.37 -0.05; Se -0.44 -2.42 0.40; Se 0.74 2.24 0.94; Se -0.15 0.53 -2.58; As 2.84 -1.27 1.57"}, "cell 2": {"from_its_crystal_eV": 0.06, "charge_correction_in_that_eV": 0.2, "film's_bonds_changed": {"broken": {"As–As": 1, "As–Se": 2}, "made": {"As–Se": 1}}, "neighbours_Å": "As 2.40, Se 2.44, As 2.54, As 2.55, As 2.57, Se 2.58, Ge 3.12", "guest's_Bader_charge_e": -0.18, "cell's_moment_μB": 0, "highest_filled_level": {"over_the_film's_valence_edge_eV": 0.56, "share_on_the_guest": 0.09}}}}, "0": {"mean_from_its_crystal_eV": {"r²SCAN": 0.0, "r²SCAN+rVV10": 0.05, "PBEsol": 0.03}, "mean_from_the_free_atom_eV": {"r²SCAN": -7.1, "r²SCAN+rVV10": -7.53, "PBEsol": -8.35, "HSE06": -6.53, "DD-PBE0": -6.81}, "r²SCAN_lowest_sites": {"cell 1": {"from_its_crystal_eV": -0.01, "the_same_in_VASP_6.6.1_eV": -0.02, "film's_bonds_changed": {"broken": {"As–Ge": 2}}, "neighbours_Å": "Ge 2.40, As 2.41, Ge 2.43, Se 2.46, Se 2.50, Se 2.69", "guest's_Bader_charge_e": -0.25, "cell's_moment_μB": 1.0, "guest's_Hirshfeld_moment_μB": 0.12, "highest_filled_level": {"over_the_film's_valence_edge_eV": 0.25, "share_on_the_guest": 0.15}, "lowest_empty_level": {"over_the_film's_valence_edge_eV": 1.25, "share_on_the_guest": 0.09}, "atoms_within_3.6_Å_of_the_guest_xyz": "Ge 2.09 -0.39 -1.12; As 0.03 0.46 2.37; Ge -2.40 0.36 -0.04; Se -0.42 -2.39 0.39; Se 0.70 2.23 0.90; Se 0.18 0.34 -2.67"}, "cell 2": {"from_its_crystal_eV": 0.01, "film's_bonds_changed": {"broken": {"As–As": 1, "As–Se": 1, "Ge–Se": 1}, "made": {"Ge–Ge": 1}}, "neighbours_Å": "As 2.37, Se 2.43, Se 2.45, As 2.46, As 2.48", "guest's_Bader_charge_e": -0.19, "cell's_moment_μB": 1.0, "guest's_Hirshfeld_moment_μB": 0.05, "atoms_within_3.6_Å_of_the_guest_xyz": "As -0.21 2.10 1.08; Se 1.11 0.96 -1.94; Se 0.47 -1.62 1.77; As -2.42 -0.40 -0.19; As 2.28 -0.46 0.84; As 0.44 -1.07 -3.14"}}}, "+1": {"mean_from_its_crystal_eV": {"r²SCAN": 0.09, "r²SCAN+rVV10": 0.13, "PBEsol": -0.02}, "mean_from_the_free_atom_eV": {"r²SCAN": -7.01, "r²SCAN+rVV10": -7.45, "PBEsol": -8.4, "HSE06": -6.55, "DD-PBE0": -6.78}, "r²SCAN_lowest_sites": {"cell 1": {"from_its_crystal_eV": -0.06, "the_same_in_VASP_6.6.1_eV": -0.06, "charge_correction_in_that_eV": 0.13, "film's_bonds_changed": {"broken": {"As–Se": 1, "As–As": 1, "Ge–Se": 2}, "made": {"As–Ge": 1, "As–Se": 1, "Ge–Se": 2}}, "neighbours_Å": "Ge 2.41, Se 2.44, Se 2.51, Se 2.53, Se 2.57, Se 2.60", "guest's_Bader_charge_e": 0.1, "cell's_moment_μB": 0, "atoms_within_3.6_Å_of_the_guest_xyz": "Ge -0.32 -2.25 0.79; Se -1.89 0.20 -1.53; Se 1.20 -0.75 -2.07; Se -1.49 1.00 1.79; Se 2.17 -0.41 1.31; Se 0.56 2.49 -0.51; Ge -3.36 0.75 0.37"}, "cell 2": {"from_its_crystal_eV": 0.24, "charge_correction_in_that_eV": 0.08, "film's_bonds_changed": {"broken": {"As–As": 1, "As–Se": 1, "Ge–Se": 1}, "made": {"Ge–Ge": 1}}, "neighbours_Å": "As 2.35, Se 2.44, Se 2.45, As 2.46, As 2.48", "guest's_Bader_charge_e": -0.19, "cell's_moment_μB": 0, "atoms_within_3.6_Å_of_the_guest_xyz": "As -0.19 2.07 1.10; Se 1.14 0.92 -1.95; Se 0.47 -1.62 1.78; As -2.41 -0.39 -0.23; As 2.29 -0.52 0.80; As 0.47 -1.14 -3.11"}}}, "+2": {"mean_from_its_crystal_eV": {"r²SCAN": 1.0, "r²SCAN+rVV10": 1.03, "PBEsol": 0.77}, "mean_from_the_free_atom_eV": {"r²SCAN": -6.1, "r²SCAN+rVV10": -6.54, "PBEsol": -7.6, "HSE06": -5.52, "DD-PBE0": -5.82}, "r²SCAN_lowest_sites": {"cell 1": {"from_its_crystal_eV": 0.82, "the_same_in_VASP_6.6.1_eV": 0.83, "charge_correction_in_that_eV": 0.43, "film's_bonds_changed": {"broken": {"As–Se": 1, "As–As": 1, "Ge–Se": 2}, "made": {"As–Ge": 1, "As–Se": 1, "Ge–Se": 2}}, "neighbours_Å": "Ge 2.41, Se 2.44, Se 2.50, Se 2.53, Se 2.57, Se 2.60", "guest's_Bader_charge_e": 0.1, "cell's_moment_μB": 1.0, "guest's_Hirshfeld_moment_μB": 0.02, "atoms_within_3.6_Å_of_the_guest_xyz": "Ge -0.32 -2.26 0.79; Se -1.89 0.19 -1.53; Se 1.21 -0.76 -2.06; Se -1.47 1.00 1.80; Se 2.16 -0.44 1.33; Se 0.56 2.50 -0.45; Ge -3.36 0.75 0.38"}, "cell 2": {"from_its_crystal_eV": 1.19, "charge_correction_in_that_eV": 0.41, "film's_bonds_changed": {"broken": {"As–As": 1, "As–Se": 1, "Ge–Se": 1}, "made": {"As–Se": 1, "Ge–Ge": 1}}, "neighbours_Å": "As 2.38, Se 2.40, Se 2.43, As 2.48, As 2.50", "guest's_Bader_charge_e": -0.15, "cell's_moment_μB": 1.0, "guest's_Hirshfeld_moment_μB": 0.16, "atoms_within_3.6_Å_of_the_guest_xyz": "As -0.18 2.07 1.15; Se 0.42 -1.78 1.56; Se 1.12 0.96 -1.93; As -2.44 -0.36 -0.25; As 2.29 -0.49 0.87; As 0.47 -1.11 -3.10"}}}, "+3": {"mean_from_its_crystal_eV": {"r²SCAN+rVV10": 2.04, "PBEsol": 1.44}, "mean_from_the_free_atom_eV": {"r²SCAN": -5.09, "r²SCAN+rVV10": -5.54, "PBEsol": -6.93, "HSE06": -4.76, "DD-PBE0": -5.03}, "r²SCAN_lowest_sites": {"cell 1": {"the_same_in_VASP_6.6.1_eV": 1.83, "charge_correction_in_that_eV": 0.92, "film's_bonds_changed": {"broken": {"As–Se": 1, "As–As": 2, "Ge–Se": 2}, "made": {"As–Ge": 1, "As–As": 1, "As–Se": 2, "Ge–Se": 2}}, "neighbours_Å": "Ge 2.42, Se 2.45, Se 2.46, Se 2.54, Se 2.55, Se 2.56", "guest's_Bader_charge_e": 0.12, "cell's_moment_μB": 0, "atoms_within_3.6_Å_of_the_guest_xyz": "Ge -0.37 -2.25 0.80; Se -1.90 0.21 -1.54; Se 1.26 -0.81 -1.96; Se 2.12 -0.38 1.35; Se 0.55 2.39 -0.68; Se -1.51 1.02 1.80; Ge -3.37 0.75 0.37"}, "cell 2": {"from_its_crystal_eV": 2.2, "charge_correction_in_that_eV": 1.06, "film's_bonds_changed": {"broken": {"As–As": 1, "As–Se": 1, "Ge–Se": 1}, "made": {"As–Se": 2, "Ge–Se": 1}}, "neighbours_Å": "Ge 2.36, As 2.45, Se 2.47, Se 2.56, Se 2.60, Se 2.71, Ge 2.85", "guest's_Bader_charge_e": -0.06, "cell's_moment_μB": 0, "atoms_within_3.6_Å_of_the_guest_xyz": "Ge -2.26 0.40 0.57; As 0.34 -0.54 -2.37; Se -0.03 2.39 -0.64; Se 0.95 0.36 2.35; Se -0.13 -2.47 0.80; Se 2.55 -0.56 -0.72; Ge 2.00 -1.55 1.32; Ge -0.04 -2.83 -1.60"}}}}, "doubts": ["Some of these results are doubtful; see the notes after them."], "notes_on_the_results": {"doubts": ["At charge −1 in cell 2, the guest binds to or undoes a flaw of the cell's own (Se with 1 bonds), which may hold some of the charge, and may be rarer in a real film.", "At charge −1 in cell 2, the film ends 0.20 eV lower in r²SCAN once the guest is taken out again, and that gain isn't counted.", "At charge 0 in cell 1, the charge may only just stay at the guest, as it didn't in the search's first look, which can have been at another site.", "At charge 0 in cell 2, in PBEsol, a hole lies in the film, or in a new bond between its anions.", "At charge 0 in cell 2, in r²SCAN, r²SCAN+rVV10, HSE06 and DD-PBE0, much of the spin lies in the film, away from the guest.", "At charge 0 in cell 2, the guest binds to or undoes a flaw of the cell's own (Se with 1 bonds, Se with 3 bonds), which may hold some of the charge, and may be rarer in a real film.", "At charge +1 in cell 1, the guest binds to or undoes a flaw of the cell's own (As with 4 bonds, Ge with 2 bonds, Se with 1 bonds), which may hold some of the charge, and may be rarer in a real film.", "At charge +1 in cell 2, the guest binds to or undoes a flaw of the cell's own (Ge with 3 bonds, Se with 1 bonds, Se with 3 bonds), which may hold some of the charge, and may be rarer in a real film.", "At charge +2 in cell 1, in r²SCAN, r²SCAN+rVV10, PBEsol, HSE06 and DD-PBE0, a hole lies in the film, or in a new bond between its anions.", "At charge +2 in cell 1, the program questions the state or energy in DD-PBE0 (gap_may_close).", "At charge +2 in cell 1, the program questions the state or energy in r²SCAN, r²SCAN+rVV10 and PBEsol (unconfirmed_state).", "At charge +2 in cell 1, the guest binds to or undoes a flaw of the cell's own (As with 4 bonds, Ge with 2 bonds, Se with 1 bonds), which may hold some of the charge, and may be rarer in a real film.", "At charge +2 in cell 2, the guest binds to or undoes a flaw of the cell's own (Ge with 3 bonds, Se with 1 bonds, Se with 3 bonds), which may hold some of the charge, and may be rarer in a real film.", "At charge +3 in cell 1, in r²SCAN, r²SCAN+rVV10, PBEsol, HSE06 and DD-PBE0, a hole lies in the film, or in a new bond between its anions.", "At charge +3 in cell 1, the guest binds to or undoes a flaw of the cell's own (As with 4 bonds, Ge with 2 bonds, Se with 1 bonds), which may hold some of the charge, and may be rarer in a real film.", "At charge +3 in cell 2, the guest binds to or undoes a flaw of the cell's own (Ge with 3 bonds, Se with 1 bonds, Se with 3 bonds), which may hold some of the charge, and may be rarer in a real film."]}, "run_times": ["relaxations with a learned potential, and not DFT, 20 runs (101 atoms): 5 to 25 s each on one shared H100.", "relaxations at each charge, in r²SCAN at the searches' cutoff, in our DFT code, 2 runs (101 atoms): 309 to 463 s each on one H100.", "relaxations at each charge, in r²SCAN at the searches' cutoff, in our DFT code, 2 runs (101 atoms): 4,128 to 10,224 s each on 4 vCPUs (AMD EPYC 9755).", "single points in r²SCAN, then r²SCAN+rVV10, then PBEsol, with the search for lower states, in our DFT code, 12 runs (100 to 101 atoms): 223 to 1,422 s each on 8 vCPUs (AMD EPYC, AMD EPYC 9755, Intel Xeon).", "single points in HSE06, then DD-PBE0, with the search for lower states, in our DFT code, 2 runs (100 atoms): 1,172 to 3,849 s each on 16 vCPUs (AMD EPYC, Intel Xeon).", "single points in HSE06, then DD-PBE0, with the search for lower states, in our DFT code, 10 runs (101 atoms): 40 to 100 s each on one H100.", "relaxations of the film with the guest taken out, in r²SCAN at the searches' cutoff, in our DFT code, 2 runs (100 atoms): 1,609 to 2,321 s each on 4 vCPUs (AMD EPYC 9755).", "single points in r²SCAN, with the search for lower states, in our DFT code, 2 runs (100 atoms): 599 to 907 s each on 8 vCPUs (AMD EPYC 9755).", "the free atom in r²SCAN, in our DFT code (1 atoms): 272 s on 8 vCPUs (AMD EPYC).", "the free atom in r²SCAN+rVV10, in our DFT code (1 atoms): 353 s on 8 vCPUs (AMD EPYC).", "the free atom in PBEsol, in our DFT code (1 atoms): 389 s on 8 vCPUs (AMD EPYC).", "the free atom in HSE06, in our DFT code (1 atoms): 138 s on 8 vCPUs (AMD EPYC).", "the free atom in DD-PBE0, in our DFT code (1 atoms): 86 s on 8 vCPUs (AMD EPYC 9755).", "the guest's own crystal, relaxed in r²SCAN, in our DFT code (1 atoms): 13 s on 8 vCPUs (AMD EPYC).", "the guest's own crystal, relaxed in r²SCAN+rVV10, in our DFT code (1 atoms): 15 s on 8 vCPUs (AMD EPYC).", "the guest's own crystal, relaxed in PBEsol, in our DFT code (1 atoms): 10 s on 8 vCPUs (AMD EPYC)."]}